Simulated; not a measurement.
{"formula": "Tl5I2Br3", "space_group": "C2/m", "property": "refractive index and optical absorption", "method": {"name": "r²SCAN+rVV10 by independent particles, moved to HSE06's gap, without excitons, local fields, phonons or spin–orbit coupling", "program": "dft", "known_error": "In our tests on 54 crystals with direct gaps over 1.2 eV, it missed the refractive index measured below the gap by 3% on average, while Abbe numbers were about a quarter too high, and absorption near the edge was often only half the measured."}, "notes": ["If p, d or f levels of Tl and I form a band edge, spin–orbit coupling mixes them, which can shrink the spread between polarisations.", "The onsets share the error of HSE06's gap. In our tests on ten halides of Tl or Pb, HSE06 without spin–orbit coupling missed the measured gap by 0.3 eV on average, either way.", "In our tests on five halides of Tl or Pb, HSE06's gap with the coupling was 0.4 to 1.0 eV narrower than the measured one.", "Coordinates of k are in the reciprocal axes of the conventional cell.", "The remaining notes are on the crystal's structure and ground state.", "Without spin–orbit coupling, the gap in r²SCAN+rVV10 of a halide of Tl or Pb is typically about 10% too narrow.", "With spin–orbit coupling a gap in r²SCAN+rVV10 is usually too narrow, so it needn't be nearer the real one than the gap without."], "caution": "Some of these results are doubtful; see the notes after them.", "structure": {"cell": {"a": 17.116, "b": 4.635, "c": 11.994, "beta": 126.41}, "sites": [["Tl", "2a", 0, 0, 0], ["Tl", "4i", 0.0963, 0, 0.4216], ["Tl", "4i", 0.2878, 0, 0.1976], ["I", "4i", 0.3458, 0, 0.7376], ["Br", "2d", 0, 0.5, 0.5], ["Br", "4i", 0.1166, 0, 0.8651]], "relaxed_in": "r²SCAN+rVV10", "starting_structure": "a calculated one from the Alexandria database"}, "values": {"refractive_index_at_long_wavelengths": 2.29, "electronic_permittivity": 5.22, "refractive_index_at_589_nm": 2.44, "refractive_index_at_589_nm_by_polarisation": {"along b": 2.42, "at 16° from c": 2.45, "at 20° from a": 2.46}, "birefringence_at_long_wavelengths": 0.036, "birefringence_at_589_nm": 0.046, "abbe_number": null, "onset_of_direct_absorption_at_1_per_μm_eV": 2.73, "onset_above_band_gap_eV": 0.14, "onset_of_direct_absorption_at_10_per_μm_eV": 3.54, "direct_absorption_at_589_nm_per_μm": 0, "efficiency_of_an_ideal_solar_cell_0.5_μm_thick_by_direct_absorption_percent": 7.8}, "ground_state": {"method": "r²SCAN+rVV10", "program": "dft", "energy_above_hull_meV_per_atom": 41, "magnetic_order": "none"}, "notes_on_the_results": {"notes": ["Every transition is moved up by 0.33 eV, which makes the least direct gap 2.59 eV, as in HSE06. That is also its band gap, to within 0.02 eV.", "The transition across r²SCAN+rVV10's least direct gap, at the zone-boundary point k = (0, 0, 0.5), is allowed: its Kane energy 2|p|²/m is 1.40 eV, as a mean over polarisations.", "Some polarisation reaches 1 per μm at 2.64 eV, and at 3.18 eV all of them do, a spread of 0.54 eV. The first polarisation lies at 18° from a and the last along b, 90° apart.", "Up to 10 eV, the mean ε₂, smoothed by 0.1 eV, has a peak of 9.4 at 5.5 eV.", "The mean index rises by 0.1563 from 656 to 486 nm, for an Abbe number of 9.3, which doesn't count, since the crystal absorbs at or near those wavelengths.", "Sunlight (AM1.5G) offers 5.2 mA/cm² above the band gap of 2.58 eV, of which a film 500 nm thick on a mirror, with no reflection at its front, absorbs 3.7. With only the radiative loss of a perfect absorber with that gap, a film's efficiency would be 7.8%.", "Spin–orbit coupling, which is left out, narrows the least direct gap by 0.26 eV, and may move the onsets by as much."]}, "run_times": {"this_property": ["HSE06 single point with band energies (10 atoms, 24 k-points, bands at 1 k-point): 24 s on 16 vCPUs (Intel Xeon).", "r²SCAN+rVV10 single point with independent-particle optics (10 atoms, 48 k-points, 12-point k-mesh for the optics, 125 bands, k·p interpolation between the k-points): 1.7 min on 4 vCPUs (Intel Xeon).", "r²SCAN+rVV10 single point with independent-particle optics (10 atoms, 48 k-points, 1 k-point for the optics, 22 empty bands): 55 s on 4 vCPUs (Intel Xeon).", "Together these used 17 vCPU-minutes."]}}